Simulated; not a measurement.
{"formula": "BaAuAl", "space_group": "P2_13", "property": "optical response and colour of a metal", "method": {"name": "r²SCAN", "program": "dft", "known_error": "In our tests on 21 metals, its reflectance near 633 nm missed the measured one by 4 percentage points in the median, but by 19 to 28 in copper, TiN and AuAl₂, and in an earlier test by 38 in VN."}, "notes": ["The spectrum is that of independent particles, without local fields or spin–orbit coupling. The free electrons' damping isn't calculated, but taken as 0.1 eV. The transitions between bands are smeared by 0.1 eV, and their lifetimes, which would smooth peaks and dips, are left out.", "A reflectance is a flat surface's at normal incidence, and the colour is that of its mirror reflection in daylight. They and ε are means over polarisations. The film is free-standing and has that mean ε, and the sunlight is AM1.5G. The sphere is far smaller than the wavelength, and a value for a range is a mean over photon energy. The dip is the lowest clear local minimum from 390 to 750 nm, and its place is only rough.", "r²SCAN puts the filled d bands of Au too high, so any transitions from them begin too low, in a true metal by some tenths of an eV.", "The lowest plasmon is taken as the first energy at which ε₁ rises through zero with an ε₂ under 2, or under 5 if that zero is sharp. The strongest peak of energy loss can lie far higher. Over 8 eV ε₁ often grazes zero, so the plasmon can be many eV wide, and another zero could have counted. Its energy hasn't been tested against measurement."], "values": {"unscreened_plasma_energy_of_free_electrons_eV": 1.92, "lowest_plasmon_eV": 9.36, "interband_onset_eV": null, "reflectance_percent": {"450 nm": 53, "550 nm": 52, "633 nm": 52, "650 nm": 53}, "permittivity_at_633_nm": {"ε1": -1.6, "ε2": 16}, "dip_in_reflectance": {"wavelength_nm": 580, "reflectance_percent": 50}, "interband_ε2": {"0.5 eV": 32, "0.75 eV": 26, "1 eV": 29, "1.25 eV": 31, "1.5 eV": 29, "2 eV": 16, "3 eV": 8.2, "5 eV": 3.9}, "plasmonic_quality_−ε1/ε2_at_633_nm": 0.1, "colour_CIELAB": {"L*": 77, "a*": -2, "b*": -1, "C*": 2}, "sunlight_absorbed_by_an_opaque_piece_percent": 45, "daylight_through_a_10_nm_film_percent": 27, "absorption_of_a_small_sphere_in_water_um2_per_um3": {"400 to 700 nm": 21, "700 to 1350 nm": 4.9}, "mean_interband_ε2_from_800_to_2500_nm": 29}, "structure": {"cell": {"a": 7.006}, "sites": [["Ba", "4a", 0.1068, 0.1068, 0.1068], ["Au", "4a", 0.837, 0.837, 0.837], ["Al", "4a", 0.4046, 0.4046, 0.4046]], "relaxed_in": "r²SCAN", "starting_structure": "a calculated one from the Open Quantum Materials Database"}, "ground_state": {"method": "r²SCAN", "program": "dft", "energy_above_hull_meV_per_atom": 0, "magnetic_order": "none"}, "notes_on_the_results": {"notes": ["The mean ε₁ first rises through zero at 0.23 eV, but with an ε₂ of 73 that is too damped to count as a plasmon. The lowest zero that is sharp, or has little loss, is the plasmon at 9.36 eV.", "Up to 8 eV, the mean ε₂ of the transitions between bands has local peaks of 32 at 1.3 eV and 4.4 at 5.4 eV. It is already over 1 at 0.3 eV, the lowest energy that is looked at, so no onset is given. A clear window, in which it stays under 1 just above the plasmon, is looked for only where the plasmon lies under 5 eV.", "Between 0.5 and 5 eV, a small sphere of it in water absorbs with its most prominent peak at 4.44 eV, where its cross-section for each volume is 118 μm² per μm³ and ε is −2.4 + 3.7i. The sphere's plasmon needs ε₁ near −3.5 and a small ε₂."]}, "run_times": {"this_property": ["r²SCAN single point with independent-particle optics (12 atoms, 250 k-points, 179 bands, k·p interpolation between the k-points): 1.9 min on 4 vCPUs (AMD EPYC)."]}}